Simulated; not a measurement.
{"title": "Diffusion of Bi through ZrN, by Zr vacancies", "series": ["Bi in conducting nitrides, on a metal's site", "Guests in ZrN, on the Zr site"], "method": "Plane-wave PAW DFT in our DFT code, in a neutral periodic cell of the ideal crystal, of fixed size, at 0 K, with no zero-point energy or spin–orbit coupling. The learned potential PET-OMat-S 1.0 proposed starting structures, and gives none of the values. r²SCAN relaxed them with quicker settings: a 2×2×2 k-mesh, a smearing of 0.2 eV, coarser grids, larger cores for a host's late metals, and plane waves that fade out around 390 eV. r²SCAN's energies are single points at those structures, on a 6×6×6 mesh (interpolated from a coarser one) with that cutoff at 510 eV and a search for lower electronic and magnetic states, and are extrapolated from a smearing of 0.1 eV to none. PBEsol, RPBE and optB86b-vdW gave single points on the coarse mesh, with spin only where r²SCAN has moments and with those structures stretched to each one's own lattice, and take r²SCAN's correction for the mesh.", "search": "The potential found 7 forms and tried 65 paths between them. r²SCAN then made 8 relaxations, screened the saddles that could matter by single points, and made 5 climbing-image elastic bands, from bent starts. No saddle's vibrations were calculated. The search allows one vacancy, within 5.9 Å of the guest, and at most one host atom on a wrong site, so it leaves out clusters of vacancies. This is diffusion through the perfect lattice, while in a real film grain boundaries are often much faster.", "definitions": "The migration barrier is the highest saddle of the lowest path found on which the guest can travel without end, over the defect's lowest form. The pair has to travel as a whole, so the vacancy must also get round the guest, or leave it and come back. A binding energy is positive where the two attract. The activation energies are the highest saddle over the lone guest on its site, with and without the cost of making the vacancy, and hold at low temperature while few guests are paired. But where a vacancy costs less than the binding energy, most guests on these sites are paired in equilibrium, so the one with equilibrium vacancies counts from the pair, and equals the migration barrier. Clusters aren't allowed for. A guest that prefers another sort of site has to pay that difference too. A removed host atom goes to a reservoir at either of two limits. Each is where the host meets that pure element (hexagonal close-packed Zr; N₂ gas) or, if that comes first, where the other element's vacancies cost nothing. Each method has its own limits, which are named as in r²SCAN. These are outer bounds, which ignore antisites, the host's other compounds and any that the guest would form. A relaxation volume is by how much the defect would swell a free crystal, and directions are on the conventional cell's three axes.", "known_errors": "Against measurements, the main method's activation energies with equilibrium vacancies, taken at a pure element's chemical potential or midway between the two and not at these records' narrower limits, were 51% off on average (2.25 eV, and at worst 101% too high, for Mo in MoSi₂) for 10 cases in TiC, ZrC, NbC, NiAl, MoSi₂, TiSi₂, CoSi₂ and TiN, and 9 were too high. That misses our mark for the values. The other functionals erred alike. The cell's size and the search's limits explain a part. The rest, which wasn't tested, is probably that real samples are off stoichiometry, and diffuse by clusters of defects or along boundaries. So diffusion in a real film may be many decades faster. The barrier wasn't checked apart from the other terms. In tests, a final mesh 1.6 times as dense moved 9 barriers by 0.01 eV on average (0.4% of their size, and 0.03 eV at most), and 21 vacancies' formation energies by 0.03 eV on average (1.4% of their size, and 0.13 eV at most). Cells of twice the size moved 14 barriers by 0.09 eV on average (3.0% of their size, and 0.39 eV at most), and 12 vacancies' formation energies by 0.07 eV on average (2.3% of their size, and 0.29 eV at most). VASP in our DFT code's place moved 7 barriers by 0.01 eV on average (0.3% of their size, and 0.02 eV at most), and 4 vacancies' formation energies by 0.01 eV on average (0.3% of their size, and 0.02 eV at most). The search can miss a lower path or form. Of 53 routes that a test searched again, twice as hard and with other potentials, 4 ended with a saddle or a resting form over 0.1 eV lower, and 2 with one that much higher, by up to 23% of the barrier. Binding energies are less sure in proportion. The denser mesh moved 7 of them by 0.03 eV on average (9% of their size, and 0.06 eV at most), and the larger cells moved 10 by 0.04 eV (10%, and 0.14 eV at most).", "host": {"name": "ZrN", "structure": "rock salt", "space_group": "Fm-3m (225)", "r²SCAN lattice constants, Å": [4.586, 4.586, 4.586], "r²SCAN bulk modulus, GPa": 262, "supercell": "128 sites, at least 12.97 Å from their images", "formation energy, eV per atom": {"r²SCAN": -1.94, "PBEsol": -1.94, "RPBE": -1.54, "optB86b-vdW": -1.95}, "r²SCAN mean Bader charges, e": {"Zr": 1.98, "N": -1.98}, "r²SCAN chemical potentials, in eV from the pure elements'": {"Zr-rich (where N vacancies cost nothing)": {"Zr": -0.4, "N": -3.48}, "N-rich (where Zr vacancies cost nothing)": {"Zr": -2.62, "N": -1.26}}}, "values": {"migration barrier, eV": {"r²SCAN": 4.24, "PBEsol": 4.39, "RPBE": 3.95, "optB86b-vdW": 4.29}, "vacancy's formation energy, eV": {"against pure Zr": {"r²SCAN": 2.62, "PBEsol": 3.44, "RPBE": 2.42, "optB86b-vdW": 3.21}, "Zr-rich (where N vacancies cost nothing)": {"r²SCAN": 2.22, "PBEsol": 2.97, "RPBE": 1.97, "optB86b-vdW": 2.82}, "N-rich (where Zr vacancies cost nothing)": {"r²SCAN": 0.0, "PBEsol": 0.0, "RPBE": 0.0, "optB86b-vdW": 0.0}}, "activation energy with equilibrium vacancies, eV": {"Zr-rich (where N vacancies cost nothing)": {"r²SCAN": 6.15, "PBEsol": 7.05, "RPBE": 5.62, "optB86b-vdW": 6.8}, "N-rich (where Zr vacancies cost nothing)": {"r²SCAN": 4.24, "PBEsol": 4.39, "RPBE": 3.95, "optB86b-vdW": 4.29}}, "binding energy of the lowest pair, eV": {"r²SCAN": 0.3, "PBEsol": 0.31, "RPBE": 0.3, "optB86b-vdW": 0.3}, "activation energy at a fixed concentration of vacancies, eV": {"r²SCAN": 3.93, "PBEsol": 4.08, "RPBE": 3.65, "optB86b-vdW": 3.98}, "r²SCAN binding energy of a pair 5.62 Å apart, partly with the quicker settings, eV": 0.06, "the path's highest hop that moves the guest": {"in which": "the guest moves 2.71 Å", "its top over the lowest pair, eV": {"r²SCAN": 1.87, "PBEsol": 2.23, "RPBE": 1.92, "optB86b-vdW": 2.1}}, "directions": "That barrier is for travel in all three dimensions.", "agreement": "r²SCAN, PBEsol, RPBE and optB86b-vdW put the migration barrier from 3.95 to 4.39 eV, a spread of 10% of r²SCAN's value."}, "rates": {"about": "Each is log₁₀ of a rate in s⁻¹, as ν exp(−E/kT) with that functional's energy. ν is 4.9 THz, the frequency in a sine-shaped well of the limiting hop's r²SCAN height, length and mass. That leaves out the entropy and the number of equivalent hops, which can add two or more decades, and an error of 0.1 eV is 0.75 decades at 400 °C.", "one pair's passages over the highest saddle": {"100 °C": {"r²SCAN": -44.6, "PBEsol": -46.6, "RPBE": -40.7, "optB86b-vdW": -45.2}, "400 °C": {"r²SCAN": -19.0, "PBEsol": -20.2, "RPBE": -16.9, "optB86b-vdW": -19.4}, "800 °C": {"r²SCAN": -7.2, "PBEsol": -7.9, "RPBE": -5.9, "optB86b-vdW": -7.4}}}, "the lowest form, in r²SCAN": {"form": "The guest is on a site of Zr, 0.27 Å from its centre. Empty site: Zr (3.0 Å from the guest).", "guest's nearest atoms' distances, Å": {"N": [2.27, 2.27, 2.41, 2.41, 2.55, 2.55]}, "guest's Bader charge, e": 1.5, "guest's Bader volume, Å³": 16.2, "guest's moment, μB": 0.0, "relaxation volume, Å³": 5.7, "atoms around the guest (x y z from it, Å)": "N 0.00 -0.33 2.25; N 0.00 2.25 -0.33; N -2.39 -0.20 -0.20; N 2.40 -0.20 -0.20; N 0.00 -2.55 -0.19; N 0.00 -0.19 -2.55; Zr -2.31 -0.15 2.15; Zr -2.31 2.15 -0.15; Zr 2.31 2.15 -0.15; Zr 2.31 -0.15 2.15; Zr 0.00 -2.55 2.12; Zr 0.00 2.12 -2.55; Zr 2.30 -2.50 -0.18; Zr 2.30 -0.18 -2.50; Zr -2.31 -2.50 -0.19; Zr -2.30 -0.19 -2.50"}, "the highest saddle, in r²SCAN": {"on a hop in which": "an atom of Zr moves 3.07 Å", "that atom's nearest atoms' distances, Å": {"N": [2.02, 2.02, 2.22, 2.4]}, "guest's nearest atoms' distances, Å": {"N": [2.28, 2.35, 2.4, 2.43, 2.52, 2.53]}, "guest's Bader charge, e": 1.48, "guest's Bader volume, Å³": 16.2, "guest's moment, μB": 0.0, "relaxation volume, Å³": 12.8, "atoms around the guest (x y z from it, Å)": "N 2.26 0.01 -0.31; N -0.04 0.09 2.35; N -0.14 -2.39 -0.19; N -0.16 2.41 -0.23; N -0.15 -0.01 -2.52; N -2.53 0.01 -0.19; Zr 2.18 -2.31 -0.14; Zr -0.11 -2.33 2.17; Zr -0.30 2.47 2.04; Zr 2.19 2.35 -0.26; Zr -2.45 0.00 2.14; Zr 2.15 0.00 -2.53; Zr -2.45 -2.31 -0.17; Zr -0.16 2.31 -2.49; Zr -2.48 2.32 -0.19; Zr -0.13 -2.32 -2.49; Zr -2.45 0.00 -2.47"}, "path": {"about": "Energies here are r²SCAN's with the quicker settings, over form A, which is the lowest with the final ones. These hops can be repeated without end, and each round advances the guest by 1.62 Å along [1 1 0] on average.", "forms": {"A": {"energy, eV": 0.0, "form": "The guest is on a site of Zr, 0.27 Å from its centre. Empty site: Zr (3.0 Å from the guest)."}, "B": {"energy, eV": 0.24, "form": "The guest is on a site of Zr, 0.02 Å from its centre. Empty site: Zr (5.6 Å from the guest)."}}, "hops": [{"from": "A", "to": "B", "in which": "an atom of Zr moves 3.07 Å", "top, eV": 4.33}, {"from": "B", "to": "A", "in which": "an atom of Zr moves 3.07 Å", "top, eV": 4.33}, {"from": "A", "to": "A", "in which": "the guest moves 2.71 Å", "top, eV": 1.91}]}, "run_times": ["r²SCAN relaxation of the perfect supercell, in our DFT code (128 atoms): 57 s on 16 vCPUs (AMD EPYC).", "r²SCAN single points at the full cutoff, on the fine mesh with a search for lower electronic states, and on the coarse mesh, in our DFT code, 2 runs (127 to 128 atoms): 792 to 1,172 s each on 16 vCPUs (AMD EPYC, Intel Xeon).", "single points in PBEsol, RPBE, optB86b-vdW, in our DFT code, 2 runs (127 to 128 atoms): 121 to 134 s each on 8 vCPUs (AMD EPYC).", "relaxations of a reference crystal or molecule in each functional, in our DFT code, 8 runs (2 to 6 atoms): 6 to 62 s each on 8 vCPUs (AMD EPYC).", "a search for forms and paths with the learned potential PET-OMat-S 1.0, which only proposes structures (127 atoms): 843 s on 8 vCPUs (AMD EPYC).", "a stretch of the search for the lowest path, which is many r²SCAN relaxations and elastic bands, in our DFT code (127 atoms): 129 s on one H100.", "r²SCAN single points at the full cutoff, on the fine mesh with a search for lower electronic states, and on the coarse mesh, in our DFT code, 5 runs (127 to 128 atoms): 33 to 44 s each on one H100.", "single points in PBEsol, RPBE, optB86b-vdW, in our DFT code, 2 runs (127 to 128 atoms): 11 to 25 s each on one H100.", "a search for single sites' forms with the learned potential PET-OMat-S 1.0, which only proposes structures, 2 runs (127 to 128 atoms): 51 to 369 s each on 4 vCPUs (AMD EPYC).", "r²SCAN relaxations of one site, in our DFT code, 2 runs (127 to 128 atoms): 60 to 89 s each on 8 vCPUs (AMD EPYC, AMD EPYC 9755)."]}